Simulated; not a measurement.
{"formula": "BiIn2IrO8", "space_group": "Cmmm", "property": "electronic permittivity and Born charges", "method": {"name": "HSE06 perturbation theory, with the ions held, on the structure from r²SCAN, in its magnetic order and averaged over that order's domains", "program": "dft", "known_error": "In our tests of HSE06 on 15 magnetic insulators, beside four in which it gave no value or didn't finish, the electronic permittivity was typically 6% from the measured one, and no crystal's mean error was much over 10%, except in two compounds of Eu, whose values were 20 and 51% too high, but no tested crystal had a moment on a 4d or 5d metal."}, "notes": ["The indices and the reflectance, at normal incidence, hold well below the gap and above the vibrations, and the polarisability is by Clausius and Mossotti's relation. A single permittivity is a mean over directions, and the single index and the reflectance follow from the mean electronic permittivity. The principal indices are listed lowest first, and the birefringence is their spread.", "Tensors have x along a and y in the plane of a and b, and a Born tensor is that of the atom at its site's listed position, with a row for each direction of the field. An element's sites are numbered in the structure's order.", "The structure's stability wasn't tested in HSE06.", "The values leave out spin–orbit coupling.", "The remaining notes are on the crystal's structure and ground state.", "The magnetic orders were compared without spin–orbit coupling, which is strong on Ir, and can change which is lowest.", "r²SCAN can choose the wrong magnetic order, or give one to a crystal that really has none."], "caution": "Some of these results are doubtful; see the notes after them.", "values": {"electronic_permittivity": 6.26, "refractive_index": 2.5, "principal_refractive_indices": [2.093, 2.573, 2.79], "birefringence": 0.698, "reflectance_below_the_gap": 0.184, "electronic_polarisability_Å3_per_formula_unit": 23.1, "electronic_permittivity_tensor": [[6.62, 0, 0], [0, 4.38, 0], [0, 0, 7.79]], "born_charges_e": [{"site": "Bi", "mean": 4.88, "tensor": [[4.97, 0, 0], [0, 2.83, 0], [0, 0, 6.84]]}, {"site": "In", "mean": 4.16, "tensor": [[4.82, 0, 0], [0, 4.21, 0], [0, 0, 3.46]]}, {"site": "Ir", "mean": 4.88, "tensor": [[7.5, 0, 0], [0, 3.21, 0], [0, 0, 3.94]]}, {"site": "O1", "mean": -2.36, "tensor": [[-3.17, 0, 0], [0, -1.3, 0], [0, 0, -2.62]]}, {"site": "O2", "mean": -2.77, "tensor": [[-5.37, 0, 0], [0, -1.1, 0], [0, 0, -1.85]]}, {"site": "O3", "mean": -1.96, "tensor": [[-1.26, 0, 0], [0, -2.41, 0.65], [0, 1.11, -2.19]]}]}, "structure": {"cell": {"a": 6.732, "b": 6.913, "c": 6.536}, "sites": [["Bi", "2a", 0, 0, 0], ["In", "4l", 0, 0.5, 0.2564], ["Ir", "2d", 0, 0, 0.5], ["O", "4g", 0.3078, 0, 0], ["O", "4h", 0.2855, 0, 0.5], ["O", "8n", 0, 0.1839, 0.2697]], "relaxed_in": "r²SCAN", "starting_structure": "a calculated one from the Alexandria database"}, "ground_state": {"method": "r²SCAN", "program": "dft", "energy_above_hull_meV_per_atom": 8, "magnetic_order": "antiferromagnetic"}, "notes_on_the_results": {"notes": ["Those differ slightly, which adds to the error of any difference between the runs, and can by itself fail a check.", "The field's first k-mesh was too coarse, so HSE06's response is from a finer one.", "Where the gap without exact exchange is narrow or closed, as it is here, HSE06's electronic permittivity can be far off. In our test on PbS, as HSE06 relaxed it, it was 24% too low.", "The remaining notes are on the crystal's structure and ground state.", "Without a U, the gap in r²SCAN of a compound with moments on an open d shell can be several times too narrow."]}, "run_times": {"this_property": ["HSE06 single point (24 atoms, 30 k-points, spin-polarised): 37 s on 16 vCPUs (AMD EPYC).", "HSE06 DFPT permittivity and Born charges with their ground state (24 atoms, 30 k-points, spin-polarised): 62 min on 32 vCPUs (Intel Xeon).", "PBEsol+U single point, 4 runs (24 atoms, spin-polarised): from 16 s to 18 s (both of those: 32 k-points) on 4 vCPUs, summing to 66 s.", "PBEsol+U single point (24 atoms, 120 k-points, spin-polarised): 9 s on 16 vCPUs (AMD EPYC).", "PBEsol+U search for the lowest filling of the orbitals, 2 runs (24 atoms, 12 k-points, spin-polarised, light settings): 7 to 12 s each on 4 vCPUs.", "PBEsol+U single point with band energies, 2 runs (24 atoms, 120 k-points, spin-polarised): 15 s (bands at 38 k-points) and 27 s (bands at 133 k-points) on 16 vCPUs (AMD EPYC).", "HSE06 DFPT permittivity and Born charges with their ground state (24 atoms, 128 k-points, further k-points of its own for the field's response, spin-polarised): 27 min on 32 vCPUs (AMD EPYC).", "Together these used 48 vCPU-hours."]}}